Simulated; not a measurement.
{"material": "amorphous SiO₂/largely crystalline HfO₂ with an oxide layer of 50% Ca and 50% Zr", "family": "dipole layers between amorphous silica and largely crystalline hafnia", "design": {"dopant": "Zr", "codopant": "Ca", "share": 50}, "added_cations_1e14_per_cm2": {"Ca": 3.63, "Zr": 3.63}, "method": "Learned potentials made this structure. NEP89 quenched the two films, and PET-MAD relaxed them, and then, with every mass set to 25 u, melted the middle of the stack at 5000 K, held it at 3200 K for 4.5 ps, cooled it to 1400 K in 9 ps and then to 100 K, and relaxed it. r²SCAN at 500 eV (PAW, Γ point, dipole correction) then relaxed it for up to 12 steps, towards 0.12 eV/Å. Atoms tagged 0 stayed where the potentials put them, and those tagged 2 moved as one body. The undoped stacks' and crystalline oxides' values were calculated beforehand in the DFT code, with the same PAW files. A threshold shift is the vacuum step of a blank, which is the same stack with a layer of HfO₂, less this stack's.", "check_against_measurements": "This method missed its check: for six elements, differences between mean shifts were 0.32 V off, where 0.25 was allowed and predicting no change gives 0.44. That supports a large change's direction, and not its size. The other quantities are unchecked. No measured shift was compared for Ca. No measured shift was compared for Zr.", "limits": "There is no silicon channel, gate metal or fixed charge, and the layer was put at the interface by hand. The potentials have no explicit long-range electrostatics. PET-MAD's energies favour large dipoles more than r²SCAN's do, so it probably exaggerates differences between layers. The slab's free faces can set its gap. The melt's height is fixed by an assumed volume for each oxide, which the added thickness mostly repeats.", "note": "This is one small glass. Its step scatters from glass to glass by 0.6 to 1.2 V, depending on the layer, so only the mean of many is a prediction. A state's shares are as the DFT code divides it among the atoms, and another division would give other shares.", "zero_of_the_shifts": "The blank only adds HfO₂ to HfO₂, which should shift nothing, yet its vacuum step lies 0.26 ± 0.05 V from that of the stack with no layer, for an unknown cause. So the zero of these shifts is unsure by about that much, and those from the blank were mostly more negative than the measured ones.", "threshold_shift_of_all_cells_V": {"mean": -0.482, "standard_error": 0.075, "cells": 127, "mean_from_the_stack_with_no_layer": -0.213}, "r2SCAN": {"vacuum_step_hafnia_less_silica_eV": -0.139, "slab_gap_eV": 4.279, "highest_filled_state_shares": {"Si": 0.0, "O": 0.95, "Hf": 0.05, "Ca": 0.0, "Zr": 0.0}, "lowest_empty_state_shares": {"Si": 0.15, "O": 0.67, "Hf": 0.02, "Ca": 0.08, "Zr": 0.08}, "threshold_shift_V": -1.702, "largest_force_left_eV_per_angstrom": 0.101, "dopants": {"Ca": {"effective_coordination_number": 4.35, "oxygen_bond_angstrom": 2.318, "share_of_its_oxygens_on_Si": 0.47, "share_of_its_oxygens_on_Hf": 0.42}, "Zr": {"effective_coordination_number": 4.95, "oxygen_bond_angstrom": 2.048, "share_of_its_oxygens_on_Si": 0.38, "share_of_its_oxygens_on_Hf": 0.44}}, "Si_O_Si_bridges": 43, "oxygens_on_one_Si": 10, "O_O_bonds": 0}, "structure_from_the_learned_potentials": {"cell_angstrom": [10.5, 10.5, 29.0], "elements": "Si O O O O Si Si O O O Si O Si O O Si Si O Si Si O O O O O O O Si O O Si O O O O O O O Si O Si Si O O Si O Si O O O O Si O O O O Si O O O Si O O Si O O Si O O Si Si Si O O O O Hf O O Hf Hf O O O O O Hf O O O O O Hf O O O Hf O O O O O O Hf O O Hf Hf Hf O O O O O Hf O O Hf Hf Hf O O Hf O O Hf O O O O Hf Hf O O Hf O Hf O Hf Hf O Hf Hf O O Ca O O O Zr O Zr O O O O Ca O O Ca Zr Zr O Ca", "tags": "11111010010010001101010101001101001111001001101010010010000111100101101111211121121112111212112221221111212212122111111222222121212211222212222211111111111111111111", "positions_angstrom": [[4.051, 6.249, 14.017], [9.638, 5.88, 10.835], [3.653, 8.65, 16.554], [9.309, 1.136, 10.727], [8.0, 6.349, 15.047], [1.683, 9.349, 5.938], [0.163, 4.625, 10.856], [3.358, 4.165, 8.534], [4.925, 0.256, 5.696], [8.321, 8.056, 10.305], [9.61, 0.079, 6.123], [5.833, 0.377, 8.163], [4.103, 1.63, 11.391], [0.012, 7.313, 8.815], [5.95, 8.423, 5.366], [5.747, 9.278, 8.433], [8.851, 2.504, 9.881], [3.627, 2.828, 12.402], [7.364, 8.308, 6.211], [6.303, 3.53, 11.458], [2.105, 6.207, 7.782], [1.048, 8.13, 16.565], [8.967, 1.576, 5.945], [10.087, 1.663, 13.798], [4.511, 8.769, 7.487], [5.802, 9.041, 10.015], [7.072, 8.589, 7.794], [4.584, 9.181, 5.893], [4.32, 2.166, 14.934], [1.104, 10.487, 9.797], [1.116, 0.447, 8.243], [6.184, 6.787, 11.145], [8.209, 4.13, 6.635], [3.106, 8.949, 5.215], [6.902, 8.813, 16.065], [3.808, 0.155, 11.849], [6.687, 4.213, 12.833], [5.764, 1.965, 11.478], [8.014, 2.541, 6.867], [8.266, 6.064, 8.535], [9.166, 6.859, 9.63], [0.682, 6.831, 7.41], [0.907, 7.991, 6.332], [1.153, 1.814, 11.752], [3.452, 3.128, 13.984], [1.533, 2.036, 8.228], [0.673, 2.649, 13.094], [8.243, 2.182, 8.439], [3.809, 6.442, 9.8], [2.145, 10.183, 7.25], [6.48, 2.259, 6.459], [0.347, 0.551, 11.123], [10.131, 0.107, 7.68], [10.202, 5.732, 6.754], [7.728, 3.282, 10.717], [7.892, 6.78, 6.041], [8.597, 5.654, 6.985], [3.987, 2.076, 7.268], [8.492, 9.428, 5.803], [1.591, 5.132, 10.268], [4.771, 6.023, 11.049], [3.865, 6.466, 12.356], [10.133, 3.485, 9.82], [5.31, 1.259, 6.9], [0.48, 10.253, 5.244], [3.586, 1.954, 9.877], [3.064, 2.584, 8.466], [0.38, 9.858, 12.195], [1.832, 2.967, 14.176], [2.675, 5.5, 9.101], [6.852, 8.251, 10.996], [2.393, 8.309, 15.633], [5.344, 0.346, 17.964], [1.964, 2.831, 18.117], [1.934, 9.292, 21.971], [9.5, 2.559, 17.755], [7.203, 9.704, 17.898], [3.706, 2.691, 20.032], [8.933, 9.292, 21.97], [3.92, 9.468, 18.376], [1.853, 6.654, 19.69], [3.684, 8.966, 23.784], [5.748, 8.317, 18.584], [0.172, 2.672, 20.026], [0.328, 0.116, 20.056], [1.93, 1.319, 21.77], [0.262, 3.974, 18.509], [0.179, 5.375, 20.158], [3.615, 5.381, 20.198], [5.433, 4.04, 21.97], [0.163, 4.064, 12.39], [8.934, 4.044, 21.973], [5.271, 6.691, 19.658], [5.076, 2.876, 17.934], [3.683, 1.273, 23.724], [0.182, 6.525, 23.734], [3.685, 10.405, 22.253], [4.88, 5.624, 18.056], [7.184, 6.524, 23.729], [1.934, 4.044, 21.968], [3.423, 7.891, 19.56], [9.032, 10.484, 18.36], [3.728, 0.153, 20.116], [5.541, 1.639, 19.654], [0.186, 3.714, 23.783], [8.425, 8.028, 18.179], [5.433, 7.82, 23.36], [0.182, 10.407, 22.254], [9.125, 1.831, 15.87], [7.182, 3.714, 23.785], [7.252, 2.657, 19.702], [0.182, 8.968, 23.783], [8.931, 1.32, 21.773], [7.434, 2.275, 14.614], [3.591, 4.078, 18.562], [2.727, 6.964, 14.701], [2.066, 10.431, 18.153], [8.903, 1.562, 19.637], [8.99, 6.632, 19.437], [8.933, 7.82, 23.36], [8.934, 6.571, 21.776], [3.685, 6.524, 23.732], [5.433, 2.568, 23.359], [5.431, 1.319, 21.773], [0.183, 1.274, 23.726], [1.975, 1.428, 19.673], [7.182, 8.965, 23.784], [1.894, 5.362, 18.142], [5.431, 6.567, 21.776], [0.331, 7.893, 19.318], [8.933, 2.569, 23.359], [1.932, 7.821, 23.363], [9.483, 3.853, 15.334], [7.154, 5.931, 19.989], [0.184, 5.159, 22.26], [5.434, 9.29, 21.967], [3.684, 5.158, 22.258], [7.184, 1.273, 23.73], [0.256, 9.545, 18.087], [7.184, 5.156, 22.258], [1.932, 6.571, 21.779], [1.934, 2.569, 23.355], [7.185, 10.407, 22.256], [3.683, 3.715, 23.783], [5.188, 4.48, 10.763], [2.67, 8.957, 12.338], [7.097, 0.111, 20.033], [5.424, 6.912, 14.453], [2.035, 9.39, 14.454], [5.892, 2.274, 16.201], [9.737, 8.037, 14.351], [7.665, 8.3, 14.346], [9.456, 5.457, 17.904], [7.008, 8.998, 12.407], [10.425, 0.216, 16.177], [3.868, 4.666, 14.301], [10.132, 6.301, 15.884], [6.413, 4.22, 16.038], [8.442, 10.216, 14.315], [6.206, 6.602, 16.57], [10.466, 9.871, 14.324], [7.7, 4.387, 14.572], [7.432, 1.065, 16.787], [7.603, 0.925, 12.744]]}, "structure_after_r2SCAN": {"cell_angstrom": [10.5, 10.5, 29.0], "elements": "Si O O O O Si Si O O O Si O Si O O Si Si O Si Si O O O O O O O Si O O Si O O O O O O O Si O Si Si O O Si O Si O O O O Si O O O O Si O O O Si O O Si O O Si O O Si Si Si O O O O Hf O O Hf Hf O O O O O Hf O O O O O Hf O O O Hf O O O O O O Hf O O Hf Hf Hf O O O O O Hf O O Hf Hf Hf O O Hf O O Hf O O O O Hf Hf O O Hf O Hf O Hf Hf O Hf Hf O O Ca O O O Zr O Zr O O O O Ca O O Ca Zr Zr O Ca", "tags": "11111010010010001101010101001101001111001001101010010010000111100101101111211121121112111212112221221111212212122111111222222121212211222212222211111111111111111111", "positions_angstrom": [[3.984, 6.19, 13.969], [9.645, 5.884, 10.835], [3.55, 8.572, 16.478], [9.3, 1.103, 10.684], [7.91, 6.276, 15.028], [1.683, 9.349, 5.938], [0.156, 4.614, 10.849], [3.358, 4.165, 8.534], [4.925, 0.256, 5.696], [8.305, 8.052, 10.294], [9.61, 0.079, 6.123], [5.833, 0.377, 8.163], [4.062, 1.622, 11.383], [0.012, 7.313, 8.815], [5.95, 8.423, 5.366], [5.747, 9.278, 8.433], [8.848, 2.489, 9.883], [3.563, 2.839, 12.355], [7.364, 8.308, 6.211], [6.277, 3.504, 11.441], [2.105, 6.207, 7.782], [0.939, 8.052, 16.466], [8.967, 1.576, 5.945], [9.998, 1.601, 13.729], [4.511, 8.769, 7.487], [5.785, 9.022, 10.005], [7.072, 8.589, 7.794], [4.584, 9.181, 5.893], [4.234, 2.084, 14.853], [1.104, 10.462, 9.784], [1.116, 0.447, 8.243], [6.174, 6.754, 11.109], [8.209, 4.13, 6.635], [3.106, 8.949, 5.215], [6.8, 8.726, 16.022], [3.766, 0.147, 11.837], [6.598, 4.234, 12.806], [5.718, 1.948, 11.473], [8.014, 2.541, 6.867], [8.266, 6.064, 8.535], [9.165, 6.859, 9.631], [0.682, 6.831, 7.41], [0.907, 7.991, 6.332], [1.117, 1.77, 11.74], [3.371, 3.086, 13.946], [1.533, 2.036, 8.228], [0.602, 2.597, 13.074], [8.243, 2.182, 8.439], [3.814, 6.439, 9.776], [2.145, 10.183, 7.25], [6.48, 2.259, 6.459], [0.32, 0.51, 11.106], [10.131, 0.107, 7.68], [10.202, 5.732, 6.754], [7.724, 3.227, 10.752], [7.892, 6.78, 6.041], [8.597, 5.654, 6.985], [3.987, 2.076, 7.268], [8.492, 9.428, 5.803], [1.583, 5.126, 10.258], [4.771, 5.975, 11.014], [3.841, 6.362, 12.308], [10.112, 3.49, 9.804], [5.31, 1.259, 6.9], [0.48, 10.253, 5.244], [3.575, 1.931, 9.86], [3.064, 2.584, 8.466], [0.322, 9.798, 12.15], [1.76, 2.899, 14.156], [2.675, 5.5, 9.101], [6.828, 8.22, 10.976], [2.289, 8.249, 15.556], [5.206, 0.238, 17.9], [1.813, 2.72, 18.038], [1.786, 9.182, 21.891], [9.335, 2.475, 17.688], [7.072, 9.618, 17.856], [3.552, 2.593, 19.949], [8.784, 9.182, 21.889], [3.786, 9.362, 18.315], [1.717, 6.539, 19.616], [3.536, 8.856, 23.703], [5.616, 8.2, 18.512], [0.028, 2.564, 19.947], [0.184, 0.001, 19.975], [1.782, 1.209, 21.689], [0.119, 3.869, 18.432], [0.038, 5.262, 20.073], [3.467, 5.266, 20.111], [5.285, 3.93, 21.889], [0.142, 4.029, 12.369], [8.786, 3.934, 21.892], [5.12, 6.577, 19.579], [4.928, 2.772, 17.858], [3.535, 1.163, 23.643], [0.034, 6.415, 23.654], [3.537, 10.295, 22.173], [4.721, 5.528, 17.968], [7.035, 6.414, 23.649], [1.786, 3.934, 21.888], [3.279, 7.778, 19.475], [8.902, 10.41, 18.275], [3.592, 0.051, 20.038], [5.386, 1.539, 19.585], [0.038, 3.604, 23.702], [8.309, 7.948, 18.139], [5.285, 7.709, 23.279], [0.034, 10.297, 22.174], [9.007, 1.728, 15.816], [7.034, 3.604, 23.704], [7.096, 2.553, 19.648], [0.034, 8.857, 23.702], [8.783, 1.21, 21.692], [7.327, 2.209, 14.546], [3.441, 3.976, 18.475], [2.644, 6.934, 14.584], [1.929, 10.32, 18.093], [8.75, 1.472, 19.569], [8.855, 6.521, 19.365], [8.784, 7.71, 23.28], [8.786, 6.461, 21.695], [3.536, 6.414, 23.651], [5.284, 2.458, 23.279], [5.283, 1.209, 21.693], [0.035, 1.164, 23.646], [1.832, 1.325, 19.595], [7.033, 8.855, 23.704], [1.747, 5.266, 18.047], [5.283, 6.457, 21.696], [0.208, 7.778, 19.229], [8.785, 2.458, 23.278], [1.784, 7.711, 23.283], [9.392, 3.761, 15.268], [7.01, 5.835, 19.891], [0.036, 5.049, 22.18], [5.286, 9.18, 21.887], [3.536, 5.047, 22.178], [7.036, 1.162, 23.65], [0.114, 9.447, 18.048], [7.036, 5.046, 22.177], [1.784, 6.461, 21.698], [1.785, 2.458, 23.275], [7.036, 10.296, 22.176], [3.535, 3.604, 23.703], [5.198, 4.444, 10.674], [2.626, 8.936, 12.317], [6.955, 0.008, 19.944], [5.353, 6.857, 14.405], [1.943, 9.354, 14.398], [5.778, 2.188, 16.148], [9.632, 7.959, 14.272], [7.559, 8.22, 14.318], [9.324, 5.368, 17.824], [6.952, 8.966, 12.382], [10.326, 0.149, 16.114], [3.772, 4.619, 14.301], [10.053, 6.209, 15.826], [6.312, 4.131, 16.01], [8.35, 10.154, 14.3], [6.102, 6.522, 16.548], [10.367, 9.787, 14.28], [7.603, 4.322, 14.56], [7.302, 0.967, 16.714], [7.529, 0.858, 12.71]]}, "run_times": ["melt and quench of 2 cells with the learned potential PET-MAD, 64 runs (164 atoms): 1,963 to 5,732 s each on 4 vCPUs (AMD EPYC, Intel Xeon).", "r²SCAN relaxation, 127 runs (164 atoms): 104 to 916 s each on 16 vCPUs (AMD EPYC, Intel Xeon).", "HSE06 single point, 4 runs (164 atoms): 477 to 692 s each on 16 vCPUs (AMD EPYC, Intel Xeon)."]}